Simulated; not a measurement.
{"formula": "LaY2Au2", "space_group": "P4/mbm", "property": "electric field gradients and quadrupole couplings", "method": {"name": "r²SCAN", "program": "dft", "known_error": "These runs use the DFT code's usual PAW data, as the ground state did."}, "notes": ["The gradients are for atoms at rest. Vzz is the tensor's principal value of largest size. A coupling is the size of eQVzz/h, for the isotope's tabulated quadrupole moment Q (Stone, IAEA, INDC(NDS)-0833, 2021).", "Spin–orbit coupling is left out, which can move the gradients at and beside Au. In our tests it moved some heavy elements' by next to nothing, and Bi's in Bi₂Se₃ by over half.", "The gradients are those of the magnetic state, whose order, uneven filling of the orbitals or slight distortion can give a site a gradient or an asymmetry that the structure's symmetry forbids. Where it makes a site's atoms differ, the largest is given. An NQR line leaves out the hyperfine field of that order, which would split it."], "caution": "Some of these results are doubtful; see the notes after them.", "values": {"sites": {"La": {"Vzz_1e21_V_per_m2": 11.1, "asymmetry": 0.0, "isotope": "139La", "quadrupole_coupling_size_MHz": 55.4, "highest_NQR_line_MHz": 11.9}, "Y": {"Vzz_1e21_V_per_m2": 6.83, "asymmetry": 0.44}, "Au": {"Vzz_1e21_V_per_m2": -22.1, "asymmetry": 0.33, "Vzz_axis": "at right angles to c (towards a neighbouring Au)", "isotope": "197Au", "quadrupole_coupling_size_MHz": 292, "highest_NQR_line_MHz": 149}}}, "structure": {"cell": {"a": 8.228, "c": 3.904}, "sites": [["La", "2a", 0, 0, 0], ["Y", "4h", 0.1592, 0.6592, 0.5], ["Au", "4g", 0.3707, 0.8707, 0]], "relaxed_in": "r²SCAN", "starting_structure": "a calculated one from the Alexandria database"}, "ground_state": {"method": "r²SCAN", "program": "dft", "energy_above_hull_meV_per_atom": 73, "magnetic_order": "antiferromagnetic"}, "notes_on_the_results": {"notes": ["The gradient at Au is less sure than the known error says. Those of linear gold(I) were 11 to 38% too small, and those of square-planar gold(III) up to 1.9 mm/s off, most of all where the measured one is near zero.", "At La and Y, a coarser mesh of k-points may change the gradient by up to a quarter, or by 0.04 × 10²¹ V/m² where it is small.", "The remaining notes are on the crystal's structure and ground state.", "DFT often gives a metal weak moments that the real one lacks, so this one's may not be real."]}, "run_times": {"this_property": ["r²SCAN single point with electric field gradients (20 atoms, 360 k-points, spin-polarised): 7.0 min on 16 vCPUs (Intel Xeon).", "r²SCAN single point with electric field gradients on a coarser k-mesh as a check (20 atoms, 180 k-points, spin-polarised): 5.8 min on 4 vCPUs (Intel Xeon).", "Together these used 2.3 vCPU-hours."]}}